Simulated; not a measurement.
{"formula": "Mg2Si2As3P", "space_group": "C2", "property": "large polarons", "method": {"name": "r²SCAN, by Fröhlich's model and Feynman's solution of it, from the band masses, the Born charges and the vibrations at Γ", "program": "dft", "known_error": "In our tests on six simple semiconductors and halides, the electrons' coupling lay within 20% of the value that follows from measurements in five (listed by Devreese, arXiv:cond-mat/0004497) and was half of it in CuCl (whose measured phonon we took from memory), and holes, edges of d or f bands and compounds of Pb, Bi or Po weren't tested."}, "notes": ["Spin–orbit coupling is left out. Where an edge is made of the levels of As, other than s levels, it can change that carrier's mass severalfold, and the other values change with the mass.", "Masses are in electron masses, at the polar phonons' energy from each band edge, and α is the Fröhlich coupling. The model leaves out short-range forces, which can trap a carrier whatever its α.", "The remaining notes are on the crystal's structure and ground state.", "The gap in r²SCAN is typically 20 to 30% too narrow, by our tests."], "structure": {"cell": {"a": 12.021, "b": 5.885, "c": 5.848, "beta": 118.53}, "sites": [["Mg", "4c", 0.1212, 0, 0.8647], ["Si", "4c", 0.123, 0.4879, 0.3785], ["As", "2a", 0, 0.7033, 0], ["As", "4c", 0.2501, 0.741, 0.715], ["P", "2b", 0, 0.2852, 0.5]], "relaxed_in": "r²SCAN", "starting_structure": "a calculated one from the Open Quantum Materials Database"}, "values": {"electron_frohlich_coupling": 0.249, "electron_polaron_binding_meV": 12, "electron_polaron_mass_m_e": 0.37, "hole_frohlich_coupling": 0.255, "hole_polaron_binding_meV": 12, "hole_polaron_mass_m_e": 0.41, "mean_longitudinal_polar_phonon_meV": 47}, "ground_state": {"method": "r²SCAN", "program": "dft", "energy_above_hull_meV_per_atom": 2, "magnetic_order": "none"}, "notes_on_the_results": {"notes": ["ε∞ is 8.46 and ε₀ is 10.7, and 1/ε∞ − 1/ε₀, as a mean over directions, is 0.0245. The longitudinal polar modes that screen most lie between 36 and 58 meV.", "Electrons, at Γ: the conductivity mass is 0.36, and α uses ⟨√m⟩² = 0.35. Summed over the polar modes, α is 0.25, and with a mean phonon of 47 meV the length √(ħ/2mω) is 15.2 Å. The polaron is bound by 11.7 meV, and its mass is 0.37.", "Holes, at Γ: the conductivity mass is 0.39, and α uses ⟨√m⟩² = 0.37. Summed over the polar modes, α is 0.26, and with a mean phonon of 47 meV the length √(ħ/2mω) is 14.9 Å. The polaron is bound by 12.0 meV, and its mass is 0.41. By direction and band, the masses run from about 0.16 to 0.51 or more, so one mass stands for them only roughly.", "Each band within 0.12 eV of an edge is calculated out to 0.4 Å⁻¹ from it, and interpolated smoothly between the calculated directions. The conductivity mass is from the carriers' mean squared speed in those bands, by Boltzmann's weights. Their kT is set to two fifths of the phonons' energy, so that a parabolic band's current would be carried at that energy.", "For the coupling and the range of masses, a band is taken as a parabola in each direction, which understates α and the polaron's mass where it flattens further out. Where it doesn't reach the phonons' energy, the parabola is fitted where it comes nearest to that, and is rough. In the coupling, a split-off band counts by its Boltzmann factor at 300 K, or is left out if it's over 0.04 eV away and flat in some direction. A polaron's mass is the conductivity mass times the factor that Feynman's whole solution gives for the ellipsoid that best fits its band."]}, "run_times": {"this_property": ["r²SCAN DFPT Γ-point phonons, permittivity and Born charges with their ground state (8 atoms, 75 k-points, 144-point k-mesh for the field's response in a reduced basis): 6.1 min on 16 vCPUs (Intel Xeon).", "r²SCAN single point with band energies, 3 runs (8 atoms, 60 k-points): from 7 s (bands at 10 k-points) to 38 s (bands at 105 k-points) on 4 vCPUs (Intel Xeon), summing to 58 s.", "Together these used 1.7 vCPU-hours."]}}